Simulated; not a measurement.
{"formula": "Rb3Tl3CoBr8", "space_group": "R-3m", "property": "magnetic ground state among collinear orders", "method": {"name": "r²SCAN+U+rVV10 (U = 2.3 eV on Co)", "program": "dft", "known_error": "On oxides and halides with a U in our tests, it told rightly whether a magnet has a net moment or is an antiferromagnet in 158 of 184, missed measured ordered moments by 0.3 μB on average, and gave an order to 10 of 11 that really have none. Its competing phases and elements may have used any of our builds. Put on one zero, their energies agreed within 0.13 meV per atom in nine of ten, but about one magnetic run in fifty ended in another state."}, "notes": ["The moments are spins alone, and a site's is that within a sphere whose radius is about 0.4 of its atom's shortest bond.", "The values with spin–orbit coupling rest on a further run, with no atom moved and the spins started along c. All the others leave it out.", "In our tests on five chlorides and bromides, the gap in r²SCAN with a U was up to 1.5 eV too narrow."], "caution": "Some of these results are doubtful; see the notes after them.", "values": {"magnetic_order": "ferromagnetic", "kind_of_order_is_decided_in_this_method": false, "net_moment_μB_per_formula_unit": 3.0, "magnetisation_T": 0.061, "site_moments_μB": {"Co": 2.71}, "with_spin_orbit": {"sizes_of_spin_moments_μB": {"Co": 2.71}, "net_spin_moment_μB_per_formula_unit": 3.0}, "without_it_on_the_same_k_points": {"sizes_of_spin_moments_μB": {"Co": 2.71}, "net_spin_moment_μB_per_formula_unit": 3.0}, "list_of_orders": [{"order": "spins opposed in all of the Co–Co pairs at 9.24 Å", "energy_meV_per_magnetic_atom": -0.2}, {"order": "spins opposed in 2/3 of the Co–Co pairs at 9.24 Å", "energy_meV_per_magnetic_atom": -0.2}, {"order": "spins opposed in 1/3 of the Co–Co pairs at 9.24 Å", "energy_meV_per_magnetic_atom": -0.1}, {"order": "parallel spins", "energy_meV_per_magnetic_atom": 0}]}, "structure": {"cell": {"a": 9.463, "c": 22.345}, "sites": [["Rb", "9d", 0.5, 0, 0.5], ["Tl", "9e", 0.5, 0, 0], ["Co", "3b", 0, 0, 0.5], ["Br", "6c", 0, 0, 0.2522], ["Br", "18h", 0.1329, 0.8671, 0.5684]], "relaxed_in": "r²SCAN+U+rVV10 (U = 2.3 eV on Co)", "starting_structure": "a calculated one from the Alexandria database"}, "ground_state": {"method": "r²SCAN+U+rVV10", "program": "dft", "energy_above_hull_meV_per_atom": 73}, "notes_on_the_results": {"notes": ["By their coarse meshes of k-points, the list's energies can be several meV off.", "The magnetic order is undecided, since the lowest states are too close to rank with confidence. One of them has opposed spins and no net moment, and the values are for another. The spins lie 9.2 Å or more apart and hardly couple, so they would be paramagnetic at all but the lowest temperatures.", "No state is clearly lower than this one, of those found from five collinear starts. The list's distances and energies, per Co, are from rougher runs with fewer k-points, on the structure relaxed from parallel spins. With the full k-points, and relaxed only where that promised a gain, the best other state lies 0.2 meV per Co lower. That is so slight that parallel spins are shown by convention. The list leaves out the state without moments, which lies at +2664.", "The electrons with a U may settle in several states, and this is the lowest that a search found in this cell."]}}